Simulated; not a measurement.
{"formula": "SrTiO3", "space_group": "R-3c", "property": "point defect", "of": {"defect": "interstitial H"}, "method": {"name": "DD-RSH-CAM supercell at one k-point, with the atoms held where r²SCAN left them after a search in PBEsol, and corrected for its size", "program": "VASP 6.6.1, with our DFT code for the band gap and the permittivities, and pydefect 0.10.1 for the correction", "known_error": "Hydrogen's levels were 0.13 eV from measured ones on average in eight semiconductors, though in wide gaps it came out deep where a shallow state is also seen."}, "notes": ["Charges from +1 to −1 were calculated, in a supercell of 60 atoms whose images lie 9.6 Å apart. There, at one mean-value k-point, away from Γ, VASP relaxed ten defect structures with PBEsol, and then, with r²SCAN, the best at each charge that the defect held. A relaxation stops, often at its first step in the second functional, once it is predicted to gain under 4 meV more in the first or 8 meV in the second, and that gain is counted. One that runs out of steps may have up to 50 meV left. The size correction (after Kumagai and Oba) uses a static permittivity taken as over 200. In our DFT code's perturbation theory with r²SCAN a polar vibration is imaginary, at 92i cm⁻¹, so the crystal has no static permittivity of its own, and that vibration is taken as real and very soft.", "VASP then ran DD-RSH-CAM on three of the defect's structures and on the perfect cell, with the atoms held. Those are the states that were stable in r²SCAN or might become so, and the hybrid hasn't tested any other charge. The valence-band top is the perfect cell's highest level, moved by r²SCAN's step from its k-point to the true top, and the gap of 4.3 eV is DD-RSH-CAM's by our DFT code. DD-RSH-CAM's share of exact exchange falls from 100% at short range to 18% at long range, which is the inverse of the crystal's electronic permittivity, and is half way between at 0.3 Å. Where a band edge is made of d levels whose shell isn't full, DD-RSH-CAM's gap can be far too wide: by 1 to 3 eV in the monoxides from MnO to NiO (Liu et al., 2020, J. Phys.: Condens. Matter 32, 015502). In our tests it is 0.7 eV too wide in TiO₂, whose shell is empty, and in LiCoO₂, whose cobalt has no moment, it is 6.5 eV where HSE06 gives 4.2.", "Only its likeliest places were calculated, so a lower one may have been missed. Only the nearest neighbours are listed, so longer bonds may be left out.", "A shallow level's depth isn't the hybrid's own, since the model takes its mass and permittivity from the study in r²SCAN.", "The remaining notes are on the crystal's structure and ground state.", "The gap in r²SCAN is typically 20 to 30% too narrow, by our tests."], "caution": "Some of these results are doubtful; see the notes after them.", "structure": {"cell": {"a": 5.526, "c": 13.518}, "sites": [["Sr", "6a", 0, 0, 0.25], ["Ti", "6b", 0, 0, 0], ["O", "18e", 0.4815, 0, 0.25]], "relaxed_in": "r²SCAN", "starting_structure": "a calculated one from the Open Quantum Materials Database"}, "values": {"host_band_gap_eV": 4.33, "stable_charges": [1, 0], "transition_levels": [{"charges": "+1/0", "above_valence_band_eV": 4.33, "below_conduction_band_eV": 0.0, "kind": "shallow donor"}]}, "ground_state": {"method": "r²SCAN", "program": "our DFT code", "energy_above_hull_meV_per_atom": 0, "magnetic_order": "none"}, "notes_on_the_results": {"notes": ["By its imaginary polar vibration the perfect crystal would distort at 0 K, and these numbers are for the undistorted form.", "As the Fermi level rises through the gap, the defect's charge goes from +1 to 0. (+1/0) is shallow: no deeper state of its electron was found, and a hydrogen-like model with a calculated band mass of 0.86 free-electron masses binds it by under 0.01 eV. No negative state was found to be stable in the gap (though the crossing (+1/−1) lies only 0.31 eV inside the conduction band).", "Counting from the valence-band top, the study from r²SCAN's energies, in HSE06's gap of 3.4 eV, has (+1/0) shallow, under 0.01 eV from the conduction-band bottom by a hydrogen-like model.", "At a charge of +1, it has 1 O at 0.97 Å.", "In DD-RSH-CAM some of the charge is in a band at a charge of 0, so that state is left out.", "These further numbers aren't settled. A state at a charge of 0 isn't counted, since some of the charge is in a band. If it is counted, then by DD-RSH-CAM's own states, at +1, 0 and −1, (+1/0) lies 0.11 eV below the conduction-band bottom. The energy of so spread an electron depends on the cell. At its one k-point, the perfect crystal's lowest empty level lies 0.35 eV above the conduction-band bottom, and the electron gains up to 0.36 eV by exchange with itself."]}, "run_times": {"this_property": ["Our DFT code, r²SCAN DFPT permittivity and Born charges with their ground state (10 atoms, 5×5×5 k-mesh, further k-points of its own for the field's response): 7 s on 16 vCPUs (AMD EPYC).", "Our DFT code, RPA@r²SCAN dielectric matrix at one q-point with its ground state (10 atoms, 4 k-points, 1,070 empty bands, 150 eV screening cutoff): 10 s on 16 vCPUs (AMD EPYC).", "Our DFT code, DD-RSH-CAM single point (10 atoms, 4×4×4 k-mesh): 10 s on 16 vCPUs (AMD EPYC).", "Our DFT code, r²SCAN single point, 2 runs (10 atoms): 6 s (4×4×4 k-mesh) and 6 s (7×7×7 k-mesh) on 4 vCPUs (AMD EPYC).", "Our DFT code, HSE06 single point (10 atoms, 4×4×4 k-mesh): 10 s on 16 vCPUs (AMD EPYC).", "Our DFT code, r²SCAN single point with band energies (10 atoms, 243 k-points, bands at 4 k-points): 7 s on 4 vCPUs (AMD EPYC).", "Our DFT code, r²SCAN DFPT Γ-point phonons, permittivity and Born charges with their ground state (10 atoms, 5×5×5 k-mesh, further k-points of its own for the field's response): 19 s on 16 vCPUs (AMD EPYC).", "pydefect, finite-size charge corrections, 14 runs: 2 to 5 s each on 4 vCPUs, summing to 43 s.", "Its runs, timed or not, include those on the perfect crystal, and the semilocal search for the defect's structures."]}}